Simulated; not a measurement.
{"property": "adsorption energy", "adsorbate": "SiCl2", "adsorbate_name": "silicon dichloride", "adsorbate_formula": "Cl2Si", "surface": "bare C54-TiSi₂(001)", "series": ["Adsorption of SiCl2 on bare silicides and aluminides, changing the compound"], "definition": "The energy of the slab with one adsorbate, less those of the relaxed clean slab and the free adsorbate, so that a negative one means binding. It has no zero-point, thermal or spin–orbit term.", "method": "Plane-wave PAW DFT, with a dipole correction and Gaussian smearing of 0.2 eV, extrapolated to none. r²SCAN+rVV10 relaxed the slabs at a cutoff of 570 eV with a shifted 2×2 mesh, and their energies are single points with a Γ-centred 3×3 mesh. rev-vdW-DF2, vdW-DF2 and optB88-vdW each relaxed the lowest structure and its references again, with no search of its own (so a looser form may be lower in it) and with the slab scaled to its own lattice, at 510 eV (570 for vdW-DF2 and optB88-vdW). The free adsorbate is in a box, at Γ with 0.01 eV of smearing. The DFT code's cutoffs are the middle of a smooth edge, and its single points have its search for lower electronic states. The slab's runs have no spin.", "slab": "The slab was cut from the bulk crystal, with 4 atomic layers. The lowest 2 are held at the bulk's places. Its cell has 32 Ti and 64 Si, and one adsorbate on one side, which is 0.64 per nm².", "search": "The learned potential PET-MAD with D3 and another learned potential proposed poses from 208 starts and 24 further moves. DFT took a few steps in 13 trials, and went on to relax 4. The search was for the whole molecule, and didn't look for its reactions, whose products may lie much lower. Starts were put in contact, so a barrier may lie between the gas and a structure here.", "known_errors": "This sort of face wasn't checked against measurements. On others r²SCAN+rVV10 mostly bound small adsorbates too strongly, with mean errors of 23% for atoms, radicals and CO on bare metals, 31% for other molecules there and 41% on bare conducting compounds. Against the RPA on its own structures, on Cu, Ru, Mo and TiN, r²SCAN+rVV10 bound molecules more strongly by 0.42 eV on average (44%, in 38 cases), and atoms and radicals by 0.45 eV (12%, in 17). rev-vdW-DF2 did so by 21% and 13%. In 70 random cases, two searches that were at least as thorough as this one differed by over 0.05 eV in five (by up to 1.2 eV, or about 50%), and in a sixth only one of them found a minimum with the molecule whole. So a lower structure is missed in a few per cent or more. In 25 cases, 1.3 to 2 times the area moved the energy by 0.02 eV on average (1%), and 0.19 at most. On ten metallic faces two more held layers moved CO's and O's energies by 0.06 eV on average (2%), and by 0.13 at most.", "notes": ["This four-layer slab takes a slight (2×1) distortion, which is calculated and not a measured one.", "The energies here count from a higher, metastable form."], "adsorption_energy_eV": {"r²SCAN+rVV10": -3.15, "rev-vdW-DF2": -2.76, "vdW-DF2": null, "optB88-vdW": -2.77}, "why_null": {"vdW-DF2": "The slab doesn't keep its form in that functional, where atoms of the clean one moved by up to 1.0 Å."}, "agreement": "The 3 functionals agree on the sign. They span 0.39 eV, or 12% of r²SCAN+rVV10's value.", "lower_product_from_another_start": {"about": "So in r²SCAN+rVV10 the whole adsorbate is at best metastable. The barrier to this wasn't calculated and may be high, and other products may lie lower.", "binding": "It is split into Si (bonded to the surface's Si and Ti) and 2 × Cl (bonded to the surface's Ti). Within the adsorbate 2 Si–Cl bonds opened.", "energy_from_the_same_zero_eV": {"r²SCAN+rVV10": -4.7, "rev-vdW-DF2": -4.35, "vdW-DF2": null, "optB88-vdW": -4.35}, "why_null": {"vdW-DF2": "The slab doesn't keep its form in that functional, where atoms of the clean one moved by up to 1.0 Å."}}, "in_r²SCAN+rVV10": {"geometry": {"about": "A bond here is a distance within 0.4 Å of the sum of two covalent radii, or 0.3 Å with H.", "binding": "Its Si is bonded to 2 Si and 2 Ti of the surface; 2 of its Cl are each bonded to 1 Ti of the surface.", "bonds_to_the_surface": {"adsorbate Si (which had bonds to 2 Cl) to surface Si": {"ang": [2.24, 2.24], "bond_index_ICOBI": [0.87, 0.87]}, "adsorbate Si (which had bonds to 2 Cl) to surface Ti": {"ang": [2.84, 2.84], "bond_index_ICOBI": [0.15, 0.15]}, "adsorbate Cl (which had bonds to 1 Si) to surface Ti": {"ang": [2.79, 2.8], "bond_index_ICOBI": [0.22, 0.22]}}, "height_of_its_lowest_Si_over_the_outermost_Si_and_Ti_ang": 1.5, "its_most_changed_bonds_free_and_adsorbed_ang": {"Si–Cl": [[2.079, 2.155], [2.08, 2.154]]}, "angles_free_and_adsorbed_deg": {"at its bonded Si": [[101.5], [109.2]]}, "largest_move_in_the_slab_but_for_H_ang": {"Si": 0.33}, "shortest_distance_to_its_periodic_images_ang": 9.52}, "parts_of_the_energy_eV": {"straining_the_slab": 0.44, "straining_the_adsorbate": 0.14, "joining_the_two_in_those_shapes": -3.73}, "rVV10's_term_within_the_whole_eV": -0.34, "bader_charges_e": {"net_on_the_adsorbate's_atoms": -1.33, "at_its_closest_bonds_before_and_after": {"surface Si": [-0.58, -0.06], "adsorbate Si (which had bonds to 2 Cl)": [1.51, 0.23], "adsorbate Cl (which had bonds to 1 Si)": [-0.76, -0.78], "surface Ti": [1.23, 1.28]}}, "dipole_of_the_free_adsorbate_debye": 0.78, "work_function_clean_and_covered_eV": [3.84, 4.04], "d_band_centre_of_the_clean_site_from_the_fermi_level_eV": {"Ti": 0.97}, "vibrations": {"about": "Harmonic and unscaled. The slab is fixed but for atoms bonded to the adsorbate (unless 6.5 or more times as heavy as their partner), so some modes are partly the slab's. The zero-point change is with all of it fixed. The adsorbed list has only modes with over 12% of their kinetic energy on the adsorbate. Modes against the surface are rough, and those under 100 cm⁻¹ aren't listed.", "free_per_cm": [509, 504, 197], "adsorbed_per_cm": [514, 509, 425, 352, 259, 195, 188, 169, 135, 117, 106], "change_of_zero_point_energy_on_adsorption_eV": 0.04}, "other_relaxed_structures": [{"binding": "2 of its Cl are each bonded to 1 Ti of the surface; its Si is bonded to 1 Si of the surface.", "closest_bonds": ["adsorbate Cl (which had bonds to 1 Si) to surface Ti, 2.47 Å", "adsorbate Cl (which had bonds to 1 Si) to surface Ti, 2.48 Å"], "energy_from_the_same_zero_eV": -2.85}], "structure": {"about": "In Å, from the slab's nearest atom, with z along the outward normal.", "cell_ang": [[12.547, 0.0, 0.0], [-1.763, 12.492, 0.0], [0.0, 0.0, 27.0]], "adsorbate": ["Si 1.70 -0.35 1.42", "Cl 1.21 -2.04 2.67", "Cl 2.18 1.34 2.67"], "nearest_atoms_of_the_slab": ["Si 0.00 0.00 0.00", "Si 3.39 -0.69 0.00", "Ti 1.13 -2.72 -0.03", "Ti 2.26 2.03 -0.04", "Si 0.77 -1.35 -2.15", "Si 2.63 0.65 -2.15", "Si -1.57 -2.00 -0.10", "Si 4.96 1.31 -0.10", "Si 4.10 -3.15 -0.08", "Si -0.70 2.45 -0.08"]}}, "as_the_other_functionals_relaxed_it": {"rev-vdW-DF2": {"lattice_longer_by_percent": 0.6, "bond_from_its_Si_to_Si_ang": 2.25}, "optB88-vdW": {"lattice_longer_by_percent": 1.0, "bond_from_its_Si_to_Si_ang": 2.25}}, "orbital_levels_from_the_vacuum_eV": {"about": "An empty level within 1.2 eV of the vacuum is left out.", "r²SCAN+rVV10": {"free_adsorbate": {"highest_filled": -6.88, "lowest_empty": -3.58}}}, "runs_below": "They are those on the slab with its adsorbate, and any that ran out of memory. The references' had like inputs, and are left out with their warnings. The first steps were stopped after six on purpose, which the DFT code can call a failure.", "run_times": ["relaxations with a learned potential, and not DFT (99 atoms): 27 s on one shared H100.", "search for poses with the learned potential PET-MAD-S 1.6.0 and D3 (99 atoms): 671 s on 16 vCPUs (Intel Xeon).", "r²SCAN+rVV10 first steps from several poses in the DFT code, 4 runs (99 atoms): 705 to 893 s each on 8 vCPUs (AMD EPYC, Intel Xeon).", "r²SCAN+rVV10 relaxation (99 atoms): 308 s on 8 vCPUs (AMD EPYC).", "r²SCAN+rVV10 forces at displaced structures, for vibrations, in the DFT code (99 atoms): 2,601 s on 8 vCPUs (AMD EPYC).", "r²SCAN+rVV10 single point, 3 runs (99 atoms): 539 to 815 s each on 16 vCPUs (Intel Xeon).", "rev-vdW-DF2 relaxation, 2 runs (99 atoms): 333 to 473 s each on 8 vCPUs (Intel Xeon).", "rev-vdW-DF2 single point, 2 runs (99 atoms): 80 to 93 s each on 16 vCPUs (Intel Xeon).", "vdW-DF2 relaxation, 2 runs (99 atoms): 515 to 1,676 s each on 8 vCPUs (Intel Xeon).", "vdW-DF2 single point, 2 runs (99 atoms): 58 to 135 s each on 16 vCPUs (AMD EPYC, Intel Xeon).", "optB88-vdW relaxation, 2 runs (99 atoms): 315 to 354 s each on 8 vCPUs (AMD EPYC, Intel Xeon).", "optB88-vdW single point, 2 runs (99 atoms): 55 to 86 s each on 16 vCPUs (AMD EPYC)."]}